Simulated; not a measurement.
{"formula": "Sc4Pd2In5", "space_group": "P2/m", "property": "optical response and colour of a metal", "method": {"name": "r²SCAN", "program": "dft", "known_error": "In our tests on 21 metals, its reflectance near 633 nm missed the measured one by 4 percentage points in the median, but by 19 to 28 in copper, TiN and AuAl₂, and in an earlier test by 38 in VN."}, "notes": ["The spectrum is that of independent particles, without local fields or spin–orbit coupling. The free electrons' damping isn't calculated, but taken as 0.1 eV. The transitions between bands are smeared by 0.1 eV, and their lifetimes, which would smooth peaks and dips, are left out.", "A reflectance is a flat surface's at normal incidence, and the colour is that of its mirror reflection in daylight. They and ε are means over polarisations. The film is free-standing and has that mean ε, and the sunlight is AM1.5G. The sphere is far smaller than the wavelength, and a value for a range is a mean over photon energy. The dip is the lowest clear local minimum from 390 to 750 nm, and its place is only rough.", "The lowest plasmon is taken as the first energy at which ε₁ rises through zero with an ε₂ under 2, or under 5 if that zero is sharp. The strongest peak of energy loss can lie far higher. Over 8 eV ε₁ often grazes zero, so the plasmon can be many eV wide, and another zero could have counted. Its energy hasn't been tested against measurement."], "structure": {"cell": {"a": 7.552, "b": 3.324, "c": 9.376, "beta": 94.34}, "sites": [["Sc", "2m", 0.281, 0, 0.5663], ["Sc", "2m", 0.3099, 0, 0.1448], ["Pd", "2n", 0.4226, 0.5, 0.3625], ["In", "1b", 0, 0.5, 0], ["In", "2n", 0.0416, 0.5, 0.3301], ["In", "2n", 0.3434, 0.5, 0.8593]], "relaxed_in": "r²SCAN", "starting_structure": "a calculated one from the Open Quantum Materials Database"}, "values": {"unscreened_plasma_energy_of_free_electrons_eV": 3.81, "least_unscreened_plasma_energy_over_polarisations_eV": 2.69, "polarisation_of_plasmon_and_onset": "in the direction in which the crystal conducts best", "lowest_plasmon_eV": 12.39, "interband_onset_eV": null, "reflectance_percent": {"450 nm": 47, "550 nm": 54, "633 nm": 58, "650 nm": 58}, "permittivity_at_633_nm": {"ε1": -4.7, "ε2": 17}, "dip_in_reflectance": {"wavelength_nm": 410, "reflectance_percent": 46}, "interband_ε2": {"0.5 eV": 75, "0.75 eV": 50, "1 eV": 39, "1.25 eV": 32, "1.5 eV": 26, "2 eV": 17, "3 eV": 12, "5 eV": 8.1}, "plasmonic_quality_−ε1/ε2_at_633_nm": 0.27, "colour_CIELAB": {"L*": 78, "a*": 1, "b*": 7, "C*": 7}, "sunlight_absorbed_by_an_opaque_piece_percent": 39, "daylight_through_a_10_nm_film_percent": 29, "width_of_hyperbolic_range_eV": 0.0, "absorption_of_a_small_sphere_in_water_um2_per_um3": {"400 to 700 nm": 18, "700 to 1350 nm": 4.8}, "mean_interband_ε2_from_800_to_2500_nm": 41}, "ground_state": {"method": "r²SCAN", "program": "dft", "energy_above_hull_meV_per_atom": 34, "magnetic_order": "none"}, "notes_on_the_results": {"notes": ["The free electrons' plasma energy is 3.81 eV (5.0 along b, 3.3 at 15° from c and 2.7 at 11° from a). The plasmon is given for light polarised in the direction in which the crystal conducts best. That polarisation's ε₁ first rises through zero at 2.69 eV, but with an ε₂ of 11 that is too damped to count as a plasmon. The lowest zero that is sharp, or has little loss, is the plasmon at 12.39 eV.", "For light polarised in the direction in which the crystal conducts best, the ε₂ of the transitions between bands is already over 1 at 0.3 eV, the lowest energy that is looked at, so no onset is given. A clear window, in which it stays under 1 just above the plasmon, is looked for only where the plasmon lies under 5 eV.", "At 633 nm, depending on the polarisation, the reflectance runs from 53 to 60%, a contrast of 8 points by the unrounded values.", "The absorption of a small sphere of it in water has no strong, clear peak between 0.5 and 5 eV, but rises to 65 μm² per μm³ by 5 eV. The sphere's plasmon needs ε₁ near −3.5 and a small ε₂.", "From 2.62 eV to 3.36 eV, ε₁ is negative for one polarisation and positive for another, and that is the widest of several such stretches. But to count as hyperbolic it has to be larger in size than ε₂ in both, and no such range is 0.05 eV wide. Within that stretch it comes nearest at 3.04 eV, where ε is −1.6 + 12i at 33° from c and 1.8 + 13i at 29° from a."]}, "run_times": {"this_property": ["r²SCAN single point with independent-particle optics (11 atoms, 264 k-points, 132-point k-mesh for the optics, 173 bands, k·p interpolation between the k-points): 45 s on 16 vCPUs (AMD EPYC)."]}}